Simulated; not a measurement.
{"formula": "CaYO2(O2)", "space_group": "Cm", "property": "effective masses", "method": {"name": "r²SCAN without spin–orbit coupling or phonons, as the bare bands' conductivity masses, averaged over each edge's carriers at 300 K", "program": "The DFT code and BoltzTraP2 26.3.1", "known_error": "We have no test on magnets or on bands as narrow as its electrons' and holes', whose masses depend strongly on the functional, and whose real carriers often hop as small polarons."}, "notes": ["A carrier's mass is the harmonic mean over directions.", "The distance to the next band is the least at one k-point, among the states within 0.1 eV of the edge.", "The moments are held in their order, which a real crystal may have lost at 300 K. Another order, even of nearly the same energy, can halve or double a heavy mass.", "The remaining notes are on the crystal's structure and ground state.", "Where the moments lie on non-metals, the gap in r²SCAN can be far narrower than a hybrid functional's.", "r²SCAN can choose the wrong magnetic order, or give one to a crystal that really has none."], "caution": "Some of these results are doubtful; see the notes after them.", "values": {"electron_mass_mₑ": 3.3, "electron_masses_by_direction_mₑ": {"at 2° from a": 2.0, "along b": 3.0, "at 2° from the normal to the ab plane": 17}, "electron_density_of_states_mass_mₑ": 3.5, "effective_density_of_conduction_states_at_300_K_per_cm3": 1.6e+20, "distance_to_the_next_conduction_band_of_its_spin_eV": 4.12, "hole_mass_mₑ": 6.5, "hole_masses_by_direction_mₑ": {"at 34° from a": 3.3, "along b": 12, "at 34° from the normal to the ab plane": 14}, "hole_density_of_states_mass_mₑ": 7.6, "effective_density_of_valence_states_at_300_K_per_cm3": 5.2e+20, "distance_to_the_next_valence_band_of_its_spin_eV": 0.21}, "structure": {"cell": {"a": 6.779, "b": 3.711, "c": 6.678, "beta": 96.44}, "sites": [["Ca", "2a", 0, 0, 0], ["Y", "2a", 0.3694, 0, 0.4048], ["O", "2a", 0.0413, 0, 0.3717], ["O", "2a", 0.3343, 0, 0.0804], ["O", "2a", 0.598, 0, 0.7319], ["O", "2a", 0.7768, 0, 0.6678]], "relaxed_in": "r²SCAN", "starting_structure": "a calculated one from the Alexandria database"}, "ground_state": {"method": "r²SCAN", "program": "dft", "energy_above_hull_meV_per_atom": 104, "magnetic_order": "antiferromagnetic"}, "notes_on_the_results": {"notes": ["The gap of these bands, 0.55 eV, is well under HSE06's, 2.13, so their edges may be other states than the real ones, or have other shapes.", "The magnetic cell is twice as large as the crystal's primitive cell. That folds the bands, so the next band can be the same one, brought from another wavevector."]}, "run_times": {"this_property": ["r²SCAN single point with band energies, 5 runs (12 atoms, 250 k-points, spin-polarised): from 20 s to 25 s (both of those: bands at 320 k-points) on 16 vCPUs (AMD EPYC), summing to 1.9 min.", "BoltzTraP2, band interpolation and Boltzmann transport (12 atoms, 10 bands, 417 irreducible k-points): 8 s on 4 vCPUs (Intel Xeon).", "Together these used 30 vCPU-minutes."]}}